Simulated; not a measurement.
{"subject": "Diffusion of one Ru adatom on W(110) with Mn in a quarter of its top layer", "series": ["Adatoms on W(110) with Mn in a quarter of its top layer, in which the adatom changes", "Ru adatoms on W(110), with a solute in a quarter of its top layer, in which the solute changes"], "substrate": "The cell has Mn₄W₆₀ and one adatom, in 10.93 × 10.93 Å at 109°, and is 22.2 Å high. It was cut from the bcc crystal (a = 3.154 Å in PBEsol), with close-packed rows along x, and its lowest 32 atoms are held. The added element's arrangement is a chosen model, p(2×2), and wasn't compared with others, such as mixed, clustered or misfitted ones. In PBEsol the slab's moments of over 0.3 μB are all parallel. The clean slab was relaxed in each semilocal method, also from one random shake, which found nothing lower by over 0.02 eV. No other reconstruction was tried, whatever the real face does.", "method": {"PBEsol": "Plane-wave PAW in the DFT code, with a cutoff of 420 eV (the middle of a smooth one), 3 × 3 k-points centred on Γ, Gaussian smearing of 0.15 eV extrapolated to zero, and a dipole correction. Spin is collinear, with a free moment. Each site and saddle is converged to 0.03 eV/Å on DFT's own forces, and each saddle's DFT curvature along its path is negative or nearly zero, unless a doubt says otherwise. Forces had an SCF tolerance of 1e-6 eV an atom, which is looser than the default. Each energy had the default, and the program's search for lower electronic states. In a magnetic slab that search keeps the order of the slab's moments.", "r²SCAN+rVV10": "Converged in the same way at its own lattice constant (+0.2%), with a cutoff of 510 eV. PBEsol's points didn't give its barriers, so it had a search of its own, from those paths.", "RPBE": "Converged in the same way at its own lattice constant (+1.4%), with a cutoff of 420 eV. PBEsol's points didn't give its barriers, so it had a search of its own, from those paths.", "search": "The learned potential PET-OMat-S v1.0.0, corrected to this case's 16 PBEsol points, proposed the structures. From 14 unlike places it found 2 sites and traced 5 paths between sites, and 5 exchanges with one surface atom, of which DFT followed the lowest if it came within about 0.6 eV of the hops. Every energy here is DFT's, but which sites a saddle joins, and the stability of each point in other directions, rest on that corrected potential. An exchange that DFT didn't follow can still end far below the adatom's lowest site.", "left_out": "The energies have no zero-point or thermal part, and no spin–orbit coupling. The cell is neutral, and the surface has no defects but those named."}, "known_errors": ["No measurement on a strained, capped, alloyed or partly covered metal was compared. Against 87 measured barriers on flat faces, mostly of metals, r²SCAN+rVV10's median error is 26% (0.08 eV), more often too high than too low, which misses our mark of 20%. Between cases that share an adatom or a substrate and differ by over 0.1 eV, it has the right order in 169 of 186 pairs, with a mean error of 47% of the mean difference. The measurements have errors too, and those of different laboratories sometimes differ severalfold. On the 67 that all three have, the median errors are 25% in r²SCAN+rVV10, 26% in PBEsol and 19% in RPBE.", "Against 26 measured adsorption energies of metal atoms, nearly all on metals, r²SCAN+rVV10's median error is 26% (0.53 eV; always guessing the measured median gives 15%), and it binds too strongly in 21. That misses our mark of 10%.", "A harder search from other starts, begun on another potential, was made for 24 random cases of this sort. It changed none of 31 barriers by over 0.03 eV, and 2 more had a value in only one of the searches. Rearranged structures are only met by chance, and it met one over 0.1 eV below the usual search's lowest in 1 of those cases. In one its lowest site was 1.6 eV (20%) higher.", "In 15 random cases on flat metals, two more layers with a finer k-mesh and more vacuum changed barriers by a mean of 0.01 eV (2% of their mean size) and at most 0.03 eV, and adsorption energies by a mean of 0.04 eV (1% or less of their mean size) and at most 0.14 eV. In 1 case the larger cell gave no barrier. In one more the two cells' lowest sites were unlike structures, 2.8 eV apart.", "In 11 random cases on flat metals, a wider cell changed barriers by a mean of 0.01 eV (3% of their mean size) and at most 0.07 eV, and adsorption energies by a mean of 0.04 eV (1% of their mean size) and at most 0.11 eV. In one more the two cells' lowest sites were unlike structures, 1.1 eV apart."], "meanings": "An adsorption energy is from the clean slab and the free atom, and is negative where the atom binds. A barrier for hopping is the highest saddle on the lowest route that was found from the adatom's lowest site to a copy of it, less that site's energy. A structure counts as rearranged, and not as a site, if an atom of the slab has left its place, or if the adatom lies over 2 Å below where it would touch the slab from above (by covalent radii).", "energies_eV": {"barrier for hopping, in the easiest direction": {"PBEsol": 0.921, "r²SCAN+rVV10": 1.048, "RPBE": 0.822}, "adsorption energy": {"PBEsol": -7.562, "r²SCAN+rVV10": -6.638, "RPBE": -6.145}}, "agreement_between_methods": ["The barrier for hopping spans 0.226 eV among these 3 methods, or 24% of their mean size.", "The adsorption energy spans 1.417 eV among these 3 methods, or 21% of their mean size.", "They agree on the sign of each energy that more than one of them gives."], "rates_per_second": {"about": "At 25, 100, 250 and 400 °C, for crossing one copy of that saddle from the site that its barrier counts from, by transition-state theory with no tunnelling or recrossing. Every method takes PBEsol's prefactors, which treat the adatom alone, on a held slab, as a quantum harmonic oscillator. The prefactors haven't been checked against measurements, and an error of 0.1 eV in a barrier changes a rate 49-fold at 25 °C and 5.6-fold at 400 °C.", "hopping, in the easiest direction": {"prefactor": "1.6e12, 1.6e12, 1.6e12, 1.6e12 (from vibrations of 2.7, 2.9 and 6.3 THz at the site, and 4.1 and 7.2 THz across the saddle)", "PBEsol": "4.4e-4, 5.9e-1, 2.2e3, 2.1e5", "r²SCAN+rVV10": "3.1e-6, 1.1e-2, 1.3e2, 2.3e4", "RPBE": "2.1e-2, 1.3e1, 2.0e4, 1.1e6", "fastest_over_slowest": "6.6e3, 1.1e3, 1.5e2, 49"}}, "routes_in_PBEsol": {"barrier for hopping, in the easiest direction": "Routes of this height span the whole plane. On the corrected potential one of them has 2 moves, of 2.8 and 2.7 Å, and advances by (-1.8, 5.2) Å."}, "sites_and_saddles_in_PBEsol": {"lowest site": {"place": "0.3 Å from a long bridge (the lattice's own site)", "nearest_neighbours_A": "1 Mn at 2.26, 1 W at 2.48, 1 W at 2.61, 1 W at 2.62", "height_over_the_clean_slab's_outermost_atom_A": 1.54, "most_displaced_atom_of_the_slab": "Mn, by 0.23 Å", "adatom's_Bader_charge_e": -0.57, "adatom's_Hirshfeld_moment_muB_along_the_top_layer's": -0.02, "change_in_the_work_function_eV": -0.22, "atoms_around_the_adatom_A": "Ru 0.00 0.00 0.00; Mn -0.89 -1.25 -1.65; W 1.14 1.61 -1.49; W 1.89 -1.03 -1.49; W -1.60 1.44 -1.49; W 0.15 0.21 -3.65; W 0.13 -3.62 -1.53; W -3.45 -1.09 -1.53"}, "saddle of the hop": {"energy_over_the_lowest_site_eV": 0.921, "place": "a short bridge", "nearest_neighbours_A": "1 W at 2.32, 1 W at 2.35", "height_over_the_clean_slab's_outermost_atom_A": 1.84, "most_displaced_atom_of_the_slab": "Mn, by 0.12 Å", "adatom's_Bader_charge_e": -0.52, "adatom's_Hirshfeld_moment_muB_along_the_top_layer's": 0.12, "change_in_the_work_function_eV": -0.24, "adatom's_rough_share_of_the_motion_along_the_path": 0.94, "atoms_around_the_adatom_A": "Ru 0.00 0.00 0.00; W 0.60 -1.34 -1.79; W -0.34 1.41 -1.85; Mn -2.12 -1.27 -1.81; W 2.38 1.27 -1.78; W -3.06 1.34 -1.82; Mn 3.32 -1.29 -1.92; W -1.23 0.02 -3.98"}, "other site 1": {"energy_over_the_lowest_site_eV": 0.068, "place": "0.2 Å from a long bridge (the lattice's own site)", "nearest_neighbours_A": "2 W at 2.39, 1 W at 2.65", "height_over_the_clean_slab's_outermost_atom_A": 1.78, "most_displaced_atom_of_the_slab": "Mn, by 0.14 Å", "adatom's_Bader_charge_e": -0.59, "adatom's_Hirshfeld_moment_muB_along_the_top_layer's": 0.05, "change_in_the_work_function_eV": -0.27, "atoms_around_the_adatom_A": "Ru 0.00 0.00 0.00; W 1.11 1.20 -1.74; W -0.76 -1.45 -1.74; W -1.65 1.16 -1.71; Mn 1.95 -1.38 -1.73; W 0.19 -0.13 -3.89; Mn -3.46 -1.44 -1.88; Mn 0.21 3.74 -1.88"}}, "in_the_other_searches": {"r²SCAN+rVV10": {"lowest site": {"place": "0.3 Å from a long bridge (the lattice's own site)", "nearest_neighbours_A": "2 W at 2.40, 1 W at 2.64", "size_of_the_adatom's_moment_muB": 0.14}, "saddle of the easiest hop": {"place": "0.2 Å from a short bridge", "nearest_neighbours_A": "1 W at 2.30, 1 Mn at 2.31", "size_of_the_adatom's_moment_muB": 0.47}}, "RPBE": {"lowest site": {"place": "0.3 Å from a long bridge (the lattice's own site)", "nearest_neighbours_A": "2 W at 2.43, 1 W at 2.67", "size_of_the_adatom's_moment_muB": 0.08}, "saddle of the easiest hop": {"place": "0.3 Å from a short bridge", "nearest_neighbours_A": "1 Mn at 2.26, 1 W at 2.36", "size_of_the_adatom's_moment_muB": 0.22}}}, "clean_surface": {"work_function_eV": {"PBEsol": 4.8, "r²SCAN+rVV10": 4.88, "RPBE": 4.57}, "top_layer's_d_band_centre_from_the_Fermi_level_eV": {"PBEsol": {"Mn": -0.4, "W": -0.0}}, "largest_Hirshfeld_moment_of_an_atom_muB": {"PBEsol": 2.34, "r²SCAN+rVV10": 3.53, "RPBE": 2.98}}, "free_atom": {"moment_muB": {"PBEsol": 4.0, "r²SCAN+rVV10": 4.0, "RPBE": 4.0}}, "run_times": ["r²SCAN+rVV10 relaxation of a bulk metal in the DFT code (1 atoms): 9 s on 8 vCPUs (AMD EPYC).", "r²SCAN+rVV10 relaxation of a clean slab (64 atoms): 446 s on 16 vCPUs (AMD EPYC).", "PBEsol relaxation of a bulk metal in the DFT code (1 atoms): 8 s on 8 vCPUs (AMD EPYC).", "PBEsol relaxation of a clean slab, 2 runs (64 atoms): 62 to 636 s each on 16 vCPUs (AMD EPYC, Intel Xeon).", "search for sites and paths on the learned potential PET-OMat-S v1.0.0 (65 atoms): 248 s on 8 vCPUs (Intel Xeon).", "PBEsol single points that steer the search in the DFT code, 5 runs (65 atoms): 118 to 696 s each on 16 vCPUs (AMD EPYC, Intel Xeon).", "search for sites and paths on the learned potential PET-OMat-S v1.0.0, corrected to the DFT points so far, 10 runs (65 atoms): 103 to 561 s each on 8 vCPUs (AMD EPYC, Intel Xeon).", "PBEsol points that settle a minimum, and its search for lower states, in the DFT code, 2 runs (65 atoms): 856 to 2,583 s each on 16 vCPUs (AMD EPYC, Intel Xeon).", "PBEsol points that settle a saddle, and its search for lower states, in the DFT code (65 atoms): 2,518 s on 16 vCPUs (Intel Xeon).", "PBEsol single point of a clean slab, with the search for lower states, in the DFT code (64 atoms): 687 s on 16 vCPUs (Intel Xeon).", "PBEsol states of a free atom in the DFT code (1 atoms): 14 s on 8 vCPUs (AMD EPYC).", "PBEsol single points for the adatom's vibrations in the DFT code, 2 runs (65 atoms): 686 to 793 s each on 16 vCPUs (AMD EPYC 9755, Intel Xeon).", "r²SCAN+rVV10 single point of a clean slab, with the search for lower states, in the DFT code (64 atoms): 467 s on 16 vCPUs (AMD EPYC).", "r²SCAN+rVV10 states of a free atom in the DFT code (1 atoms): 43 s on 8 vCPUs (AMD EPYC).", "r²SCAN+rVV10 points that settle a minimum, and its search for lower states, in the DFT code, 2 runs (65 atoms): 1,170 to 2,727 s each on 16 vCPUs (AMD EPYC, Intel Xeon).", "r²SCAN+rVV10 points that settle a saddle, and its search for lower states, in the DFT code, 2 runs (65 atoms): 1,462 to 1,618 s each on 16 vCPUs (AMD EPYC).", "r²SCAN+rVV10 single points that steer the search in the DFT code, 3 runs (65 atoms): 471 to 1,951 s each on 16 vCPUs (AMD EPYC, Intel Xeon).", "RPBE relaxation of a bulk metal in the DFT code (1 atoms): 7 s on 8 vCPUs (AMD EPYC).", "RPBE relaxation of a clean slab, 2 runs (64 atoms): 50 to 989 s each on 16 vCPUs (AMD EPYC).", "RPBE single point of a clean slab, with the search for lower states, in the DFT code (64 atoms): 824 s on 16 vCPUs (Intel Xeon).", "RPBE states of a free atom in the DFT code (1 atoms): 16 s on 8 vCPUs (AMD EPYC).", "RPBE points that settle a minimum, and its search for lower states, in the DFT code, 2 runs (65 atoms): 1,316 to 2,185 s each on 16 vCPUs (Intel Xeon).", "RPBE points that settle a saddle, and its search for lower states, in the DFT code, 2 runs (65 atoms): 1,017 to 1,154 s each on 16 vCPUs (AMD EPYC, Intel Xeon).", "RPBE single points that steer the search in the DFT code, 3 runs (65 atoms): 266 to 578 s each on 16 vCPUs (AMD EPYC, Intel Xeon)."]}